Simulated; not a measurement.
{"formula": "RhGaAl4", "space_group": "I4_1/amd", "property": "optical response and colour of a metal", "method": {"name": "r²SCAN", "program": "dft", "known_error": "In our tests on 21 metals, its reflectance near 633 nm missed the measured one by 4 percentage points in the median, but by 19 to 28 in copper, TiN and AuAl₂, and in an earlier test by 38 in VN."}, "notes": ["The spectrum is that of independent particles, without local fields or spin–orbit coupling. The free electrons' damping isn't calculated, but taken as 0.1 eV. The transitions between bands are smeared by 0.1 eV, and their lifetimes, which would smooth peaks and dips, are left out.", "A reflectance is a flat surface's at normal incidence, and the colour is that of its mirror reflection in daylight. They and ε are means over polarisations. The film is free-standing and has that mean ε, and the sunlight is AM1.5G. The sphere is far smaller than the wavelength, and a value for a range is a mean over photon energy. The dip is the lowest clear local minimum from 390 to 750 nm, and its place is only rough.", "The lowest plasmon is taken as the first energy at which ε₁ rises through zero with an ε₂ under 2, or under 5 if that zero is sharp. The strongest peak of energy loss can lie far higher. Over 8 eV ε₁ often grazes zero, so the plasmon can be many eV wide, and another zero could have counted. Its energy hasn't been tested against measurement."], "values": {"unscreened_plasma_energy_of_free_electrons_eV": 5.63, "least_unscreened_plasma_energy_over_polarisations_eV": 5.49, "polarisation_of_plasmon_and_onset": "none, as they are those of the mean ε", "lowest_plasmon_eV": 16.1, "interband_onset_eV": null, "reflectance_percent": {"450 nm": 54, "550 nm": 43, "633 nm": 44, "650 nm": 46}, "permittivity_at_633_nm": {"ε1": -0.11, "ε2": 11}, "dip_in_reflectance": {"wavelength_nm": 580, "reflectance_percent": 43}, "interband_ε2": {"0.5 eV": 101, "0.75 eV": 40, "1 eV": 23, "1.25 eV": 16, "1.5 eV": 10, "2 eV": 11, "3 eV": 19, "5 eV": 7.7}, "plasmonic_quality_−ε1/ε2_at_633_nm": 0.01, "colour_CIELAB": {"L*": 72, "a*": 5, "b*": -10, "C*": 11}, "sunlight_absorbed_by_an_opaque_piece_percent": 36, "daylight_through_a_10_nm_film_percent": 33, "width_of_hyperbolic_range_eV": 0.0, "absorption_of_a_small_sphere_in_water_um2_per_um3": {"400 to 700 nm": 15, "700 to 1350 nm": 6.6}, "mean_interband_ε2_from_800_to_2500_nm": 31}, "structure": {"origin_choice": 2, "cell": {"a": 5.951, "c": 11.746}, "sites": [["Rh", "4a", 0, 0.75, 0.125], ["Ga", "4b", 0, 0.25, 0.375], ["Al", "16f", 0.2327, 0, 0]], "relaxed_in": "r²SCAN", "starting_structure": "a calculated one from the Alexandria database"}, "ground_state": {"method": "r²SCAN", "program": "dft", "energy_above_hull_meV_per_atom": 21, "magnetic_order": "none"}, "notes_on_the_results": {"notes": ["The free electrons' plasma energy is 5.63 eV (5.5 across c and 5.9 along c). The mean ε₁ first rises through zero at 1.96 eV, but with an ε₂ of 11 that is too damped to count as a plasmon. The lowest zero that is sharp, or has little loss, is the plasmon at 16.10 eV.", "Up to 8 eV, the mean ε₂ of the transitions between bands has a local peak of 21 at 2.8 eV. It is already over 1 at 0.3 eV, the lowest energy that is looked at, so no onset is given. A clear window, in which it stays under 1 just above the plasmon, is looked for only where the plasmon lies under 5 eV.", "At 633 nm, by axis, ε is −0.34 + 11i across c and 0.36 + 12i along c.", "Between 0.5 and 5 eV, a small sphere of it in water absorbs with its most prominent peak at 1.82 eV, where its cross-section for each volume is 18 μm² per μm³ and ε is −3.3 + 10i for the polarisation that absorbs most. By 5 eV that cross-section has risen further, to 68. The sphere's plasmon needs ε₁ near −3.5 and a small ε₂.", "From 2.78 eV to 2.89 eV, ε₁ is negative for one polarisation and positive for another. But to count as hyperbolic it has to be larger in size than ε₂ in both, and no such range is 0.05 eV wide. Within that stretch it comes nearest at 2.85 eV, where ε is −0.67 + 19i across c and 1.0 + 24i along c."]}, "run_times": {"this_property": ["r²SCAN single point with independent-particle optics (12 atoms, 288 k-points, 144-point k-mesh for the optics, 116 bands, k·p interpolation between the k-points): 68 s on 4 vCPUs (AMD EPYC)."]}}